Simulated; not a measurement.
{"formula": "(Br3)(AsF6)", "space_group": "P-1", "property": "spin–orbit splittings at the band edges", "method": {"name": "r²SCAN with spin–orbit coupling", "program": "dft", "known_error": "In our tests on 11 semiconductors with no atom heavier than tellurium, r²SCAN's split-off energies were typically 5% under the measured ones (in Carrier and Wei, arXiv:cond-mat/0403409), while its gaps are usually too narrow, and its spin splittings have had only one test against measurement (Sakano et al., arXiv:1205.3005)."}, "notes": ["The bands, and so the gap, were made self-consistent with spin–orbit coupling, with no atom moved.", "The crystal has an inversion, which with time reversal keeps every level twofold, so no band's spins are split.", "Coordinates of k are in the reciprocal axes of the conventional cell.", "The remaining notes are on the crystal's structure and ground state.", "In a crystal of molecules, the gap in r²SCAN+rVV10 was typically 35 to 45% narrower than by G₀W₀ in our tests."], "structure": {"cell": {"a": 5.293, "b": 7.598, "c": 9.639, "alpha": 91.17, "beta": 79.49, "gamma": 80.23}, "sites": [["As", "2i", 0.0526, 0.2313, 0.1993], ["Br", "2i", 0.293, 0.2311, 0.5465], ["Br", "2i", 0.3203, 0.1789, 0.7797], ["Br", "2i", 0.4088, 0.6305, 0.1717], ["F", "2i", 0.0312, 0.0287, 0.2787], ["F", "2i", 0.0872, 0.4353, 0.1213], ["F", "2i", 0.1788, 0.6568, 0.6645], ["F", "2i", 0.1799, 0.7993, 0.8979], ["F", "2i", 0.2966, 0.1209, 0.0653], ["F", "2i", 0.2992, 0.2614, 0.2941]], "relaxed_in": "r²SCAN+rVV10", "starting_structure": "a calculated one from the Materials Project"}, "values": {"r²SCAN_gap_without_the_coupling_eV": 2.01, "r²SCAN_gap_with_the_coupling_eV": 1.99, "valence_top_at": "zone-boundary point k = (0.5, 0.5, 0.5)", "conduction_bottom_at": "near k = (0.27, 0.32, −0.36)", "valence_spin_splitting_meV": 0, "valence_spin_splitting_coefficient_α_eV_Å": 0, "conduction_spin_splitting_meV": 0, "conduction_spin_splitting_coefficient_α_eV_Å": 0}, "ground_state": {"method": "r²SCAN+rVV10", "program": "dft", "energy_above_hull_meV_per_atom": 0, "magnetic_order": "none"}, "notes_on_the_results": {"notes": ["Without the coupling, neither edge is a threefold level that lies clear of the other bands, so no split-off energy is given."]}, "run_times": {"this_property": ["r²SCAN single point (20 atoms, 24 k-points): 10 s on 4 vCPUs (AMD EPYC).", "r²SCAN single point (20 atoms, 112 k-points): 11 s on 16 vCPUs (AMD EPYC).", "r²SCAN single point with band energies, 3 runs (20 atoms, 24 k-points): from 6 s (bands at 38 k-points) to 12 s (bands at 132 k-points) on 16 vCPUs (AMD EPYC), summing to 25 s.", "r²SCAN+SOC single point with band energies (20 atoms, 24 k-points, with a search for the band edges over many further k-points): 18 s on 16 vCPUs (AMD EPYC).", "Together these used 15 vCPU-minutes."]}}